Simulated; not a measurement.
{"material": "amorphous SiO₂/largely crystalline HfO₂ with an oxide layer of 50% Ga and 50% V", "family": "dipole layers between amorphous silica and largely crystalline hafnia", "design": {"dopant": "V", "codopant": "Ga", "share": 50}, "added_cations_1e14_per_cm2": {"Ga": 3.63, "V": 3.63}, "method": "Learned potentials made this structure. NEP89 quenched the two films, and PET-MAD relaxed them, and then, with every mass set to 25 u, melted the middle of the stack at 5000 K, held it at 3200 K for 4.5 ps, cooled it to 1400 K in 9 ps and then to 100 K, and relaxed it. r²SCAN at 500 eV (PAW, Γ point, dipole correction) then relaxed it for up to 12 steps, towards 0.12 eV/Å. Atoms tagged 0 stayed where the potentials put them, and those tagged 2 moved as one body. The undoped stacks' and crystalline oxides' values were calculated beforehand in the DFT code, with the same PAW files. A threshold shift is the vacuum step of a blank, which is the same stack with a layer of HfO₂, less this stack's.", "check_against_measurements": "This method missed its check: for six elements, differences between mean shifts were 0.32 V off, where 0.25 was allowed and predicting no change gives 0.44. That supports a large change's direction, and not its size. The other quantities are unchecked. No measured shift was compared for Ga. No measured shift was compared for V.", "limits": "There is no silicon channel, gate metal or fixed charge, and the layer was put at the interface by hand. The potentials have no explicit long-range electrostatics. PET-MAD's energies favour large dipoles more than r²SCAN's do, so it probably exaggerates differences between layers. The slab's free faces can set its gap. The melt's height is fixed by an assumed volume for each oxide, which the added thickness mostly repeats.", "note": "This is one small glass. Its step scatters from glass to glass by 0.6 to 1.2 V, depending on the layer, so only the mean of many is a prediction. A state's shares are as the DFT code divides it among the atoms, and another division would give other shares.", "zero_of_the_shifts": "The blank only adds HfO₂ to HfO₂, which should shift nothing, yet its vacuum step lies 0.26 ± 0.05 V from that of the stack with no layer, for an unknown cause. So the zero of these shifts is unsure by about that much, and those from the blank were mostly more negative than the measured ones. This layer's mean shift is negative from the blank and positive from the stack with no layer, so the calculation doesn't show which way it moves a threshold.", "threshold_shift_of_all_cells_V": {"mean": -0.063, "standard_error": 0.073, "cells": 124, "mean_from_the_stack_with_no_layer": 0.216}, "r2SCAN": {"vacuum_step_hafnia_less_silica_eV": -0.638, "slab_gap_eV": 2.359, "highest_filled_state_shares": {"Si": 0.0, "O": 0.95, "Hf": 0.04, "Ga": 0.0, "V": 0.0}, "lowest_empty_state_shares": {"Si": 0.01, "O": 0.26, "Hf": 0.01, "Ga": 0.0, "V": 0.72}, "threshold_shift_V": -0.628, "largest_force_left_eV_per_angstrom": 0.09, "dopants": {"Ga": {"effective_coordination_number": 4.29, "oxygen_bond_angstrom": 1.884, "share_of_its_oxygens_on_Si": 0.29, "share_of_its_oxygens_on_Hf": 0.47}, "V": {"effective_coordination_number": 3.73, "oxygen_bond_angstrom": 1.696, "share_of_its_oxygens_on_Si": 0.14, "share_of_its_oxygens_on_Hf": 0.29}}, "Si_O_Si_bridges": 44, "oxygens_on_one_Si": 8, "O_O_bonds": 0}, "structure_from_the_learned_potentials": {"cell_angstrom": [10.5, 10.5, 29.0], "elements": "Si O Si O O O O O O Si O O Si O O O Si O O O Si O O O Si O O O O O Si O Si Si Si Si Si Si O O O O O Si Si O O O Si O O Si O Si Si O O Si O Si O O O O Si O O O O O Si O O O O Hf O O O O Hf O O Hf O Hf Hf O O O O O Hf O Hf O Hf O Hf Hf Hf O Hf O Hf O Hf O Hf O O Hf O O Hf O Hf O O O O O O Hf Hf Hf Hf O O O O Hf O O O O O O O O O Hf O O O O Ga O O V O O O O O O V V O O O O V Ga Ga Ga O O", "tags": "110101100111101110000000111110101111000111001001001010011001101110010001122221121222121211112112111212122211222112112211121112211222222211112212111111111111111111111111", "positions_angstrom": [[5.547, 4.322, 15.636], [4.414, 5.135, 14.765], [9.562, 9.841, 6.342], [0.874, 6.391, 11.044], [8.583, 8.67, 5.734], [9.875, 3.01, 11.582], [1.363, 1.316, 11.85], [3.155, 3.699, 7.897], [9.185, 4.072, 5.637], [2.212, 5.449, 11.088], [2.197, 0.076, 9.757], [0.73, 9.169, 11.424], [8.051, 8.091, 9.528], [2.905, 9.26, 7.63], [4.415, 9.113, 9.749], [5.77, 3.262, 9.87], [2.91, 9.243, 9.174], [1.441, 1.63, 7.333], [7.373, 2.01, 5.816], [2.531, 6.176, 7.347], [7.741, 3.559, 6.268], [5.068, 5.57, 7.627], [2.299, 7.861, 5.406], [6.284, 1.317, 8.088], [1.865, 10.371, 11.336], [1.174, 2.816, 9.58], [9.694, 7.863, 9.541], [5.615, 5.389, 11.444], [8.335, 0.956, 12.217], [8.574, 0.166, 7.359], [7.457, 10.147, 11.857], [7.752, 3.458, 7.924], [4.74, 9.358, 11.333], [6.908, 2.541, 8.966], [5.766, 3.79, 11.438], [8.391, 2.381, 11.472], [7.122, 0.737, 6.832], [2.515, 6.272, 5.729], [0.587, 4.054, 7.352], [3.298, 9.867, 11.948], [4.519, 3.222, 12.287], [3.172, 5.448, 9.782], [2.121, 0.061, 5.428], [1.067, 1.28, 5.764], [6.453, 6.732, 11.768], [4.037, 5.784, 5.252], [10.129, 0.573, 5.429], [1.948, 7.993, 9.529], [3.575, 5.255, 8.181], [0.416, 9.106, 6.854], [7.238, 3.366, 12.034], [7.108, 8.424, 6.433], [7.884, 8.182, 15.922], [5.492, 5.781, 6.066], [1.964, 9.177, 6.304], [7.896, 9.445, 10.446], [5.87, 10.49, 11.61], [1.657, 3.068, 8.069], [7.347, 8.009, 7.992], [0.902, 2.716, 11.159], [7.344, 6.944, 10.406], [6.373, 9.893, 6.273], [2.979, 5.893, 12.485], [1.81, 3.966, 11.693], [0.583, 7.884, 10.383], [0.985, 2.749, 5.055], [1.237, 5.369, 5.181], [8.078, 2.015, 9.935], [6.233, 7.219, 5.8], [6.572, 4.59, 5.74], [0.334, 4.105, 5.752], [7.594, 9.343, 13.278], [9.314, 1.455, 18.324], [2.331, 8.168, 22.125], [0.568, 3.235, 23.94], [4.08, 7.054, 22.412], [5.826, 5.648, 21.926], [7.536, 9.484, 20.13], [4.093, 1.527, 20.216], [7.584, 0.428, 23.877], [5.894, 0.237, 19.777], [4.076, 3.239, 23.938], [0.574, 0.426, 23.883], [4.074, 1.803, 22.413], [2.135, 3.823, 17.896], [0.58, 7.052, 22.418], [9.275, 5.331, 19.738], [7.572, 3.237, 23.936], [7.363, 4.285, 19.732], [2.439, 3.518, 14.848], [0.487, 9.526, 20.089], [0.646, 4.258, 19.969], [9.322, 4.387, 23.513], [3.043, 8.431, 14.031], [5.775, 5.496, 19.842], [2.318, 0.391, 21.928], [9.272, 0.117, 19.838], [5.833, 6.768, 18.306], [2.802, 4.853, 16.289], [2.322, 4.386, 23.513], [2.311, 10.499, 19.847], [5.824, 2.919, 22.118], [0.38, 8.11, 18.555], [4.072, 5.678, 23.879], [0.57, 1.801, 22.411], [4.086, 8.486, 23.94], [7.545, 8.078, 18.611], [0.699, 6.767, 20.123], [5.825, 4.388, 23.507], [7.58, 8.487, 23.938], [5.83, 8.171, 22.117], [4.156, 8.113, 18.506], [0.522, 1.543, 20.322], [9.323, 5.647, 21.932], [2.363, 5.41, 19.699], [4.128, 4.232, 19.674], [9.333, 9.639, 23.509], [9.333, 8.169, 22.125], [5.789, 2.826, 14.975], [2.227, 1.402, 18.402], [7.536, 6.789, 20.285], [0.585, 8.484, 23.945], [0.396, 8.013, 16.503], [3.998, 2.552, 18.433], [0.485, 2.684, 18.683], [7.575, 1.803, 22.407], [5.833, 9.636, 23.508], [2.258, 8.936, 18.498], [4.155, 9.544, 19.998], [5.827, 0.394, 21.926], [7.571, 5.68, 23.885], [7.58, 7.054, 22.412], [4.077, 0.428, 23.882], [2.321, 2.915, 22.128], [9.328, 0.394, 21.922], [2.316, 5.643, 21.93], [2.749, 6.357, 17.942], [5.914, 9.33, 18.247], [4.006, 6.788, 20.254], [9.225, 6.038, 15.262], [0.574, 5.676, 23.89], [2.331, 9.637, 23.514], [6.846, 5.176, 15.839], [9.322, 2.921, 22.12], [9.445, 10.231, 15.101], [5.633, 7.738, 14.73], [7.366, 6.63, 14.87], [1.656, 6.077, 15.133], [7.372, 6.53, 13.052], [7.984, 9.668, 15.005], [6.934, 0.393, 15.88], [9.229, 6.726, 18.362], [4.781, 0.039, 14.39], [6.048, 1.954, 18.473], [3.961, 8.691, 16.53], [4.338, 1.291, 16.71], [5.44, 1.176, 15.494], [4.414, 8.808, 14.946], [5.343, 7.957, 11.882], [0.282, 7.638, 13.639], [9.31, 3.867, 18.301], [4.655, 4.076, 17.005], [0.074, 6.979, 15.22], [7.809, 2.677, 18.804], [2.041, 7.069, 13.535], [3.432, 4.09, 13.436], [9.217, 9.243, 18.293], [7.657, 1.518, 20.335]]}, "structure_after_r2SCAN": {"cell_angstrom": [10.5, 10.5, 29.0], "elements": "Si O Si O O O O O O Si O O Si O O O Si O O O Si O O O Si O O O O O Si O Si Si Si Si Si Si O O O O O Si Si O O O Si O O Si O Si Si O O Si O Si O O O O Si O O O O O Si O O O O Hf O O O O Hf O O Hf O Hf Hf O O O O O Hf O Hf O Hf O Hf Hf Hf O Hf O Hf O Hf O Hf O O Hf O O Hf O Hf O O O O O O Hf Hf Hf Hf O O O O Hf O O O O O O O O O Hf O O O O Ga O O V O O O O O O V V O O O O V Ga Ga Ga O O", "tags": "110101100111101110000000111110101111000111001001001010011001101110010001122221121222121211112112111212122211222112112211121112211222222211112212111111111111111111111111", "positions_angstrom": [[5.607, 4.173, 15.591], [4.464, 4.999, 14.746], [9.562, 9.841, 6.342], [0.888, 6.353, 11.051], [8.583, 8.67, 5.734], [9.856, 2.977, 11.566], [1.326, 1.276, 11.837], [3.155, 3.699, 7.897], [9.185, 4.072, 5.637], [2.216, 5.399, 11.095], [2.19, 0.03, 9.772], [0.708, 9.126, 11.414], [8.024, 8.056, 9.538], [2.905, 9.26, 7.63], [4.37, 9.027, 9.794], [5.773, 3.274, 9.848], [2.884, 9.196, 9.178], [1.441, 1.63, 7.333], [7.373, 2.01, 5.816], [2.531, 6.176, 7.347], [7.741, 3.559, 6.268], [5.068, 5.57, 7.627], [2.299, 7.861, 5.406], [6.284, 1.317, 8.088], [1.842, 10.328, 11.346], [1.153, 2.795, 9.568], [9.659, 7.788, 9.567], [5.587, 5.354, 11.484], [8.3, 0.93, 12.22], [8.574, 0.166, 7.359], [7.442, 10.104, 11.871], [7.752, 3.458, 7.924], [4.709, 9.304, 11.374], [6.909, 2.538, 8.963], [5.755, 3.759, 11.426], [8.373, 2.35, 11.471], [7.122, 0.737, 6.832], [2.515, 6.272, 5.729], [0.587, 4.054, 7.352], [3.268, 9.83, 11.98], [4.507, 3.145, 12.235], [3.172, 5.435, 9.782], [2.121, 0.061, 5.428], [1.067, 1.28, 5.764], [6.441, 6.693, 11.777], [4.037, 5.784, 5.252], [10.129, 0.573, 5.429], [1.888, 7.96, 9.482], [3.575, 5.255, 8.181], [0.416, 9.106, 6.854], [7.225, 3.344, 12.021], [7.108, 8.424, 6.433], [8.03, 8.074, 15.852], [5.492, 5.781, 6.066], [1.964, 9.177, 6.304], [7.888, 9.406, 10.462], [5.852, 10.434, 11.624], [1.657, 3.068, 8.069], [7.347, 8.009, 7.992], [0.88, 2.679, 11.147], [7.269, 6.914, 10.378], [6.373, 9.893, 6.273], [2.998, 5.802, 12.49], [1.8, 3.915, 11.677], [0.56, 7.834, 10.388], [0.985, 2.749, 5.055], [1.237, 5.369, 5.181], [8.063, 1.987, 9.932], [6.233, 7.219, 5.8], [6.572, 4.59, 5.74], [0.334, 4.105, 5.752], [7.629, 9.291, 13.278], [9.409, 1.268, 18.324], [2.424, 7.963, 22.13], [0.661, 3.029, 23.946], [4.173, 6.849, 22.417], [5.918, 5.442, 21.931], [7.622, 9.297, 20.141], [4.185, 1.338, 20.208], [7.677, 0.222, 23.882], [5.979, 0.053, 19.783], [4.169, 3.033, 23.944], [0.667, 0.22, 23.888], [4.167, 1.598, 22.419], [2.219, 3.638, 17.868], [0.673, 6.846, 22.424], [9.363, 5.144, 19.746], [7.665, 3.032, 23.941], [7.438, 4.093, 19.725], [2.458, 3.416, 14.814], [0.58, 9.33, 20.104], [0.747, 4.056, 19.965], [9.415, 4.182, 23.519], [3.201, 8.268, 13.996], [5.867, 5.311, 19.85], [2.411, 0.186, 21.934], [9.368, -0.072, 19.842], [5.924, 6.585, 18.314], [2.865, 4.7, 16.292], [2.415, 4.181, 23.519], [2.405, 10.321, 19.853], [5.917, 2.714, 22.124], [0.483, 7.928, 18.587], [4.165, 5.473, 23.885], [0.663, 1.596, 22.417], [4.179, 8.281, 23.945], [7.636, 7.902, 18.638], [0.789, 6.566, 20.136], [5.918, 4.183, 23.513], [7.672, 8.282, 23.943], [5.923, 7.966, 22.122], [4.245, 7.933, 18.526], [0.619, 1.342, 20.312], [9.416, 5.442, 21.938], [2.451, 5.219, 19.71], [4.222, 4.052, 19.646], [9.426, 9.434, 23.514], [9.426, 7.964, 22.13], [5.827, 2.676, 14.914], [2.337, 1.22, 18.4], [7.631, 6.589, 20.288], [0.678, 8.279, 23.951], [0.445, 7.875, 16.528], [4.093, 2.376, 18.423], [0.583, 2.494, 18.678], [7.668, 1.598, 22.413], [5.926, 9.431, 23.514], [2.352, 8.769, 18.505], [4.251, 9.356, 20.01], [5.92, 0.189, 21.931], [7.664, 5.474, 23.891], [7.673, 6.849, 22.418], [4.17, 0.222, 23.887], [2.414, 2.71, 22.134], [9.421, 0.189, 21.927], [2.409, 5.438, 21.935], [2.812, 6.18, 17.948], [6.006, 9.156, 18.247], [4.092, 6.596, 20.255], [9.296, 5.912, 15.199], [0.667, 5.471, 23.896], [2.424, 9.431, 23.519], [6.918, 5.017, 15.764], [9.415, 2.716, 22.125], [9.599, 10.111, 15.039], [5.745, 7.56, 14.793], [7.455, 6.499, 14.834], [1.701, 5.969, 15.159], [7.427, 6.483, 13.009], [8.12, 9.582, 14.987], [7.11, 0.322, 15.886], [9.327, 6.536, 18.372], [4.957, -0.155, 14.405], [6.134, 1.781, 18.482], [4.031, 8.502, 16.541], [4.468, 1.106, 16.697], [5.574, 1.028, 15.488], [4.527, 8.636, 14.971], [5.334, 7.916, 11.934], [0.372, 7.602, 13.671], [9.394, 3.679, 18.327], [4.728, 3.908, 16.966], [0.13, 6.881, 15.222], [7.902, 2.486, 18.805], [2.1, 6.963, 13.573], [3.453, 3.995, 13.421], [9.307, 9.053, 18.31], [7.749, 1.33, 20.334]]}, "run_times": ["melt and quench of 2 cells with the learned potential PET-MAD, 64 runs (168 atoms): 2,579 to 6,578 s each on 4 vCPUs (AMD EPYC, Intel Xeon).", "r²SCAN relaxation, 128 runs (168 atoms): 126 to 1,663 s each on 16 vCPUs (AMD EPYC, Intel Xeon).", "HSE06 single point, 4 runs (168 atoms): 616 to 1,709 s each on 16 vCPUs (AMD EPYC, Intel Xeon)."]}